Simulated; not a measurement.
{"formula": "Ca2RhZn3", "space_group": "R-3m", "property": "relaxed structure and formation energy", "method": {"name": "r²SCAN", "program": "dft", "known_error": "On alloys and other crystals with few anions or none in our tests, it missed measured formation enthalpies by 0.05 eV per atom and volumes by 1.5% on average. Its competing phases and elements may have used one too. Put on one zero, their energies agreed within 0.13 meV per atom in nine of ten, but about one magnetic run in fifty ended in another state."}, "notes": ["A learned potential took the relaxation's first steps, and DFT finished it. No distortion of lower symmetry was looked for, except any that an order of spins or orbitals brings, so the crystal may be unstable against one.", "The hull is built from a list of measured and predicted phases of these elements, in the same method. Most of those were relaxed by a learned potential and then loosely by DFT, which in a few left the potential's cell as it was.", "In our tests the cohesive energies of 22 transition metals missed by 0.4 eV per atom on average, and a compound carries its elements' errors in proportion.", "The states at the Fermi level are averaged over about 0.1 eV.", "The formation energy is relative to fcc Ca, fcc Rh and hcp Zn."], "caution": "Some of these results are doubtful; see the notes after them.", "values": {"formation_energy_eV_per_atom": -0.413, "energy_above_hull_meV_per_atom": 25, "cohesive_energy_eV_per_atom": 2.75, "band_gap_eV": 0.0, "states_at_fermi_level_per_eV_per_atom": 0.56, "unenhanced_sommerfeld_coefficient_mJ_per_K2_per_mol_of_atoms": 1.33, "density_g_per_cm3": 5.65, "volume_Å3_per_atom": 18.57, "magnetic_order": "none", "dimensions_of_bonding": 3, "is_polar": false, "nearest_neighbours_Å": {"Zn–Zn": 2.69, "Rh–Zn": 2.71, "Ca–Zn": 3.15}, "neighbours": {"Ca": "9 Zn (3 at 3.15 and 6 at 3.18 Å), 3 Rh at 3.15 Å and 4 Ca (3 at 3.28 and 1 at 3.40 Å)", "Rh": "6 Zn at 2.71 Å and 6 Ca at 3.15 Å [icosahedron]", "Zn": "4 Zn at 2.69 Å, 2 Rh at 2.71 Å and 6 Ca (2 at 3.15 and 4 at 3.18 Å) [icosahedron]"}, "lowest_mixture_of_other_formulas": [{"formula": "Ca3Rh2Zn3", "space_group": "Pnma", "share_of_atoms": 0.5, "formation_energy_eV_per_atom": -0.458, "structure_is_from": "Alexandria"}, {"formula": "CaZn2", "space_group": "Imma", "share_of_atoms": 0.375, "formation_energy_eV_per_atom": -0.318, "structure_is_from": "the Materials Project"}, {"formula": "CaRh2Zn3", "space_group": "P6/mmm", "share_of_atoms": 0.125, "formation_energy_eV_per_atom": -0.538, "structure_is_by_analogy": true}], "energy_above_that_mixture_meV_per_atom": 2}, "structure": {"cell": {"a": 5.382, "c": 13.322}, "sites": [["Ca", "6c", 0, 0, 0.3722], ["Rh", "3a", 0, 0, 0], ["Zn", "9d", 0.5, 0, 0.5]], "relaxed_in": "r²SCAN", "before_relaxation": {"source": "a calculated one from the Alexandria database", "space_group": "R-3m", "cell": {"a": 5.436, "c": 13.455}, "sites": [["Ca", "6c", 0, 0, 0.3724], ["Rh", "3a", 0, 0, 0], ["Zn", "9d", 0.5, 0, 0.5]]}}, "notes_on_the_results": {"notes": ["The crystal lies 25 meV per atom above another structure of this formula, one built by analogy with a form of Ca₂RhAl₃, in space group P6_3/mmc. That structure has a formation energy of −0.438 eV per atom and 18.6 Å³ per atom, and is listed with 12 atoms in its primitive cell. On its own mesh of k-points, that structure's gap is zero in r²SCAN.", "The relaxed crystal is itself among the listed phases, one from Alexandria.", "No lower state came from starting with parallel or opposed spins."]}, "run_times": {"relaxation_and_ground_state": ["The learned potential PET-MAD, first guess at the structure, which DFT may not use (6 atoms): 5 s on 4 vCPUs (AMD EPYC).", "r²SCAN single point, 11 runs: from 5 s (6 atoms, 400 k-points, light settings) to 16 s (12 atoms, 200 k-points, spin-polarised, light settings) on 4 vCPUs, summing to 1.7 min.", "r²SCAN relaxation, 2 runs (6 atoms, 5 steps): 12 s (9×9×9 k-mesh) and 14 s (7×7×7 k-mesh) on 4 vCPUs.", "r²SCAN single point with band energies (6 atoms, 432 k-points, bands at 189 k-points): 30 s on 4 vCPUs (Intel Xeon Platinum 8259CL).", "Together these used 11 vCPU-minutes."]}}